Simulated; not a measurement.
{"formula": "TbVO4", "space_group": "I4_1/amd", "property": "the elastic constants, and the bulk, shear and Young's moduli, in a hybrid", "method": {"name": "small strains in a hybrid, starting from the crystal as relaxed in HSEsol", "program": "dft", "run_in": "HSEsol", "as_run": ["The DFT code strained the relaxed crystal in HSEsol. Its stresses are corrected for a coarse k-mesh by runs of r²SCAN."], "in_general": "The crystal is strained slightly along each independent direction, in the hybrid that relaxed it and its own magnetic order. Each cell's atoms are relaxed on a coarse k-mesh, and r²SCAN's change of stress on a fine one corrects for that, except in a magnetic or correlated insulator, or where a strain nearly closes r²SCAN's gap. The moduli are Hill's means at 0 K. The DFT code relaxes the crystal and each strained cell's atoms, and gives the stresses. Our own scripts combine them and fit the constants.", "caveats": ["Our PAW files hold the 4f electrons of Tb in the core, as those of a trivalent ion, so its 4f moments and levels are left out unless a method treats that shell by name."]}, "notes": ["The DFT code strained the relaxed crystal in HSEsol. Its stresses are corrected for a coarse k-mesh by runs of r²SCAN."], "caution": "Some of these results are doubtful; see the notes after them.", "values": {"bulk_modulus_in_GPa": 149, "shear_modulus_in_GPa": 55, "Young's_modulus_in_GPa": 147}, "structure": {"origin_choice": 2, "cell": {"a": 7.099, "c": 6.225}, "sites": [["Tb", "4a", 0, 0.75, 0.125], ["V", "4b", 0, 0.25, 0.375], ["O", "16h", 0, 0.0673, 0.2017]], "relaxed_in": "HSEsol", "starting_structure": "a measured one from the Crystallography Open Database"}, "notes_on_the_results": {"notes": ["Elastic constants in GPa (atoms relaxed under strains of about 1%, x along a and y in the plane of a and b): C₁₁ = 270, C₁₂ = 50.5, C₁₃ = 93.1, C₃₃ = 351, C₄₄ = 50.4, C₆₆ = 17.0.", "A polycrystal, by Hill's mean: bulk modulus 149 GPa, shear modulus 54.9 GPa, Young's modulus 147 GPa, Poisson's ratio 0.34. The crystal is so anisotropic that the mean is only a rough guide, since Reuss's and Voigt's bounds put the shear modulus between 42.6 and 67.2 GPa.", "Held at HSEsol's lattice and not its own, and with its atoms relaxed, r²SCAN gives a bulk modulus of 162 GPa and a shear modulus of 53.4 GPa."]}, "run_times": {"this_calculation": ["r²SCAN relaxation in a fixed cell for the elastic constants, 3 runs (12 atoms, 5×5×5 k-mesh, 4 steps): 13 to 37 s each on 4 vCPUs, summing to 81 s.", "r²SCAN relaxation in a fixed cell for the elastic constants, 2 runs (12 atoms, 5×5×5 k-mesh, 5 steps): 14 to 15 s each on 16 vCPUs.", "HSEsol relaxation in a fixed cell for the elastic constants, 4 runs (12 atoms, 3×3×3 k-mesh): from 40 s (4 steps) to 2.0 min (5 steps) on 16 vCPUs, summing to 4.7 min.", "r²SCAN single point for the elastic constants, 8 runs (12 atoms): from 5 s (3×3×3 k-mesh) to 22 s (5×5×5 k-mesh) on 4 vCPUs, summing to 62 s.", "Together these used 92 vCPU-minutes."]}}